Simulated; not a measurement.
{"formula": "PdAg2S", "space_group": "Cmcm", "property": "surface energy and work function", "of": {"face": "(0 0 1)", "terminations": ["Ag2S, with Pd at 1.49 Å beneath it as cut", "Pd, with Ag2S at 1.49 Å beneath it as cut"]}, "method": {"name": "r²SCAN on a slab", "program": "dft", "known_error": "In our r²SCAN tests, work functions were 0.2 eV too low on average and up to 0.7 (37 faces of 16 crystals), and five elements' mean surface energies within 21% of measurement; compounds' are untested."}, "notes": ["The surface stress is rough: in our test on one face of a metal, it went from 0.8 to 1.9 N/m with the mesh and the thickness.", "The cut breaks 17.1 Pd–Ag (2.87 to 3.06 Å), 8.6 Ag–Ag (3.25 Å), 4.3 Pd–Pd (2.97 Å) and 4.3 Pd–S (2.31 Å) bonds per nm², besides 17.1 Ag–S (3.35 Å) contacts, for the two new faces together.", "The slab's two sides differ, so its energy and stress are their means, and any pair of numbers is in the order of the terminations.", "The slab is bare and stoichiometric. A learned potential (PET-OMat) chose its cut and starting positions, from which r²SCAN relaxed it, with its middle held. A reconstruction may have been missed, and no other thickness was tried.", "The remaining notes are on the crystal's structure and ground state.", "r²SCAN puts Cu's and Ag's filled d levels too high, so such a compound's gap is typically 0.6 to 1.1 eV too narrow, and can close."], "values": {"mean_surface_energy_J_per_m2": 0.85, "work_function_eV": [4.89, 4.15], "mean_tensile_surface_stress_averaged_over_directions_N_per_m": 1.1, "outer_atoms_move_out_from_slab_middle_A": [{"Ag": -0.28, "S": 0.29}, {"Pd": -0.24}]}, "structure": {"cell": {"a": 8.034, "b": 5.817, "c": 5.949}, "sites": [["Pd", "4a", 0, 0, 0], ["Ag", "8g", 0.1917, 0.3285, 0.25], ["S", "4c", 0, 0.6951, 0.25]], "relaxed_in": "r²SCAN", "starting_structure": "a calculated one from the Open Quantum Materials Database", "slab": {"atoms": 24, "thickness_A": 17.8, "surface_cell": {"a": 4.96, "b": 4.96, "gamma": 108.2}}}, "ground_state": {"method": "r²SCAN", "program": "dft", "energy_above_hull_meV_per_atom": 38, "magnetic_order": "none"}, "notes_on_the_results": {"notes": ["Another cut of this face gives 0.84 J/m²."]}, "run_times": {"this_property": ["The learned potential PET-OMat, first guess at the structure, which DFT may not use (8 atoms): 12 s on 4 vCPUs (Intel Xeon).", "The learned potential PET-OMat, screening and relaxations of candidate slabs, 3 runs (at most 112 atoms): from 41 s (1 face) to 4.7 min (15 faces) on 16 vCPUs (Intel Xeon), summing to 6.2 min.", "r²SCAN relaxation in a fixed cell, 4 runs (cell with vacuum): from 29 s (24 atoms, 49 k-points, 4 steps) to 3.0 min (48 atoms, 32 k-points, 10 steps) on 16 vCPUs (AMD EPYC), summing to 5.0 min.", "r²SCAN single point, 8 runs: from 14 s (8 atoms, 11×11×11 k-mesh) to 2.0 min (48 atoms, 66 k-points, cell with vacuum) on 16 vCPUs (AMD EPYC), summing to 5.8 min.", "Together these used 4.5 vCPU-hours.", "These runs were for 4 cuts of its faces together."]}}